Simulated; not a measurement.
{"formula": "KScPuBr6", "space_group": "P-31c", "property": "refractive index and optical absorption", "method": {"name": "r²SCAN+rVV10 by independent particles, moved to HSE06's gap, without excitons, local fields, phonons or spin–orbit coupling", "program": "dft", "known_error": "In our test on PbTe, whose gap spin–orbit coupling nearly closes, this method falsely made it a solar cell of 28% efficiency."}, "notes": ["Spin–orbit coupling, which is left out, splits a partly filled f shell, and may change the gap and this spectrum markedly.", "The onsets share the error of HSE06's gap. We have no test on such magnets, and in our tests on four magnetic dioxides of actinides HSE06 missed the measured gap by 0.3 eV on average.", "The remaining notes are on the crystal's structure and ground state.", "A partly filled 5f shell has several states in r²SCAN, and a calculation can end in one that is up to 0.1 eV per atom above the lowest, with another gap and another ranking of the magnetic orders.", "r²SCAN puts the filled 5f levels of plutonium too high and the empty ones too low, so the real gap may be much wider than r²SCAN's, as it was by 1.5 to 2 eV in our tests of three dioxides.", "With spin–orbit coupling a gap in r²SCAN+rVV10 is usually too narrow, so it needn't be nearer the real one than the gap without.", "r²SCAN+rVV10 can choose the wrong magnetic order, or give one to a crystal that really has none."], "caution": "Some of these results are doubtful; see the notes after them.", "values": {"refractive_index_at_long_wavelengths": 2.31, "electronic_permittivity": 5.33, "refractive_index_at_589_nm": 1.43, "refractive_index_at_589_nm_by_polarisation": {"across c": 1.14, "along c": 1.88}, "birefringence_at_long_wavelengths": 0.68, "birefringence_at_589_nm": 0.736, "abbe_number": null, "onset_of_direct_absorption_at_1_per_μm_eV": 1.0, "onset_above_band_gap_eV": 0.02, "onset_of_direct_absorption_at_10_per_μm_eV": 1.04, "direct_absorption_at_589_nm_per_μm": 0, "efficiency_of_an_ideal_solar_cell_0.5_μm_thick_by_direct_absorption_percent": 22.7}, "structure": {"cell": {"a": 7.314, "c": 13.452}, "sites": [["K", "2b", 0, 0, 0], ["Sc", "2c", "1/3", "2/3", 0.25], ["Pu", "2d", "2/3", "1/3", 0.25], ["Br", "12i", 0.0289, 0.3787, 0.1328]], "relaxed_in": "r²SCAN+rVV10", "starting_structure": "a calculated one from the Alexandria database"}, "ground_state": {"method": "r²SCAN+rVV10", "program": "dft", "energy_above_hull_meV_per_atom": 25, "magnetic_order": "ferromagnetic", "kind_of_order_is_decided_in_this_method": false}, "notes_on_the_results": {"notes": ["Spin–orbit coupling takes much of r²SCAN+rVV10's gap, so this spectrum, which lacks it, may be far from the real one.", "Every transition is moved up by 0.79 eV, which makes the least direct gap 1.00 eV, as in HSE06. The band gap in HSE06 is 0.98 eV, and without phonons nothing is absorbed between the two.", "The transition across r²SCAN+rVV10's least direct gap, at Γ, is weak: its Kane energy 2|p|²/m is 0.07 eV, as a mean over polarisations (0.11 across c and 0.00 along c). That is summed over the 4 transitions within about 0.03 eV of the lowest. No transition at that point up to 3.0 eV higher has a mean Kane energy of 1 eV. But absorption is strong just above that gap, so the transition across the least direct gap doesn't describe the edge.", "Some polarisation reaches 1 per μm at 1.00 eV, and at 1.17 eV all of them do, a spread of 0.18 eV. By axis, it is first reached at 1.00 eV across c and 1.17 eV along c.", "Up to 8 eV, the mean ε₂, smoothed by 0.1 eV, has 6 peaks, of which the lowest in energy and the most prominent are 9.5 at 1.1 eV, 2.0 at 1.9 eV, 2.6 at 5.6 eV and 2.9 at 7.0 eV.", "The mean index rises by 0.2034 from 656 to 486 nm, for an Abbe number of 2.2, which doesn't count, since the crystal absorbs at or near those wavelengths.", "Sunlight (AM1.5G) offers 49.6 mA/cm² above the band gap of 0.98 eV, of which a film 500 nm thick on a mirror, with no reflection at its front, absorbs 36.4. With only the radiative loss of a perfect absorber with that gap, a film's efficiency would be 22.7%. That is as uncertain as the absorption near the edge.", "The shift exceeds the gap that it corrects, so the strength of the absorption near the edge is uncertain. Where that absorption is strong, the index is uncertain too, even at long wavelengths. In a magnet one shift for all transitions is crude, and those within an ion's own shell, which colour many such crystals, are missing. With Pu, spin–orbit coupling could lower the edge by anything from almost nothing to about 1.2 eV, and no value from this spectrum is corrected for that. If p, d or f levels of Pu form a band edge, spin–orbit coupling mixes them, which can brighten a weak or forbidden transition, though not one that parity forbids, and can shrink the spread between polarisations. r²SCAN+rVV10 misplaces the f levels of Pu, so the transitions from or to them are unreliable.", "The remaining notes are on the crystal's structure and ground state.", "The ground state's moments on plutonium are the spins alone, without the orbital moments that spin–orbit coupling brings. The real moments on plutonium, and their order, may be quite different, or they may vanish.", "The magnetic order is undecided, since the lowest states are too close to rank with confidence."]}, "run_times": {"this_property": ["HSE06 single point with band energies, 2 runs (18 atoms, 18 k-points, spin-polarised): 7.1 min (bands at 2 k-points) and 13 min (bands at 3 k-points) on 16 vCPUs (Intel Xeon).", "HSE06 single point with band energies (18 atoms, 18 k-points, bands at 2 k-points, spin-polarised): 4.0 min on 32 vCPUs (Intel Xeon).", "PBEsol+U single point, 2 runs (18 atoms, 2×2×2 k-mesh, spin-polarised): 18 to 20 s each on 4 vCPUs (Intel Xeon).", "PBEsol+U search for the lowest filling of the orbitals (18 atoms, 2×2×2 k-mesh, spin-polarised, light settings): 60 s on 4 vCPUs (Intel Xeon).", "r²SCAN+rVV10 single point with independent-particle optics, 2 runs (18 atoms, 108 k-points, spin-polarised): 89 s (1 k-point for the optics, 59 empty bands) and 30 min (141 empty bands, k·p interpolation between the k-points) on 16 vCPUs (Intel Xeon).", "Together these used 16 vCPU-hours."]}}